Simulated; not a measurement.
{"formula": "RbUO2(NO3)3", "space_group": "R-3c", "property": "Bader charges", "method": {"name": "r²SCAN, with Bader's analysis of the density", "program": "our DFT code", "known_error": "In our tests on over 100 crystals, our DFT code's and VASP's mean charges of an element differed by 0.01 e in the median, and by about 0.3 e at most, in perchlorates, where our DFT code's match a calculation with all the electrons."}, "notes": ["Sites are numbered by element in the order of the structure's list, and are given only where an element's atoms differ by 0.05 e or more.", "A Bader charge is not an oxidation state: in a salt it's usually smaller, and in an alloy it also counts how the atoms share the space.", "Our own script averages the atoms' charges, and gives any maximum of the density on a bond between two like atoms of a non-metal or metalloid to those atoms.", "The values leave out spin–orbit coupling.", "The remaining notes are on the crystal's structure and ground state.", "Where empty 5f levels set the gap, that in r²SCAN can be far narrower than a hybrid functional's, and we haven't tested it against measurement.", "With spin–orbit coupling a gap in r²SCAN is usually too narrow, so it needn't be nearer the real one than the gap without."], "values": {"mean_charges_e": {"Rb": 0.92, "U": 3.05, "N": 0.89, "O": -0.6}, "charges_of_unlike_sites_e": {"O1": -0.9, "O2": -0.46, "O3": -0.58}, "mean_basin_volumes_Å3": {"Rb": 26.6, "U": 14.8, "N": 6.1, "O": 16.1}}, "structure": {"cell": {"a": 9.425, "c": 18.851}, "sites": [["Rb", "6b", 0, 0, 0], ["U", "6a", 0, 0, 0.25], ["N", "18e", 0.3096, 0, 0.25], ["O", "12c", 0, 0, 0.1563], ["O", "18e", 0.4381, 0, 0.25], ["O", "36f", 0.0302, 0.4951, 0.911]], "relaxed_in": "r²SCAN", "starting_structure": "a measured one from the Crystallography Open Database"}, "ground_state": {"method": "r²SCAN", "program": "our DFT code", "energy_above_hull_meV_per_atom": 0, "magnetic_order": "none"}, "run_times": {"this_property": ["Our DFT code, r²SCAN single point with Bader charges (32 atoms, 80 k-points): 17 s on 16 vCPUs (AMD EPYC)."]}}